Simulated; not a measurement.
{"formula": "Rb2LiUCl6", "space_group": "Fm-3m", "property": "Bader charges", "method": {"name": "r²SCAN+U (U = 1 eV on uranium), with Bader's analysis of the density", "program": "our DFT code", "known_error": "In our tests on over 100 crystals, our DFT code's and VASP's mean charges of an element differed by 0.01 e in the median, and by about 0.3 e at most, in perchlorates, where our DFT code's match a calculation with all the electrons."}, "notes": ["A Bader charge is not an oxidation state: in a salt it's usually smaller, and in an alloy it also counts how the atoms share the space.", "Our own script averages the atoms' charges, and gives any maximum of the density on a bond between two like atoms of a non-metal or metalloid to those atoms.", "The values leave out spin–orbit coupling.", "The remaining notes are on the crystal's structure and ground state.", "The ground state's moments on uranium are the spins alone, without the orbital moments that spin–orbit coupling brings. The real moments on uranium, and their order, may be quite different, or they may vanish.", "In our tests on UO₂, CeO₂ and CeF₃, the gap in r²SCAN+U was about 1 to 3 eV too narrow (against the measured gaps in Chen and Kaltsoyannis, J. Phys. Chem. C 126, 11426, 2022; Lukens et al., Chemical Science, 2023; and Itoh et al., Journal of Luminescence, 2009).", "With spin–orbit coupling a gap in r²SCAN+U is usually too narrow, so it needn't be nearer the real one than the gap without.", "r²SCAN+U can choose the wrong magnetic order, or give one to a crystal that really has none."], "caution": "The crystal's structure or ground state is in some doubt; see the notes after the results.", "values": {"mean_charges_e": {"Rb": 0.9, "Li": 0.92, "U": 2.1, "Cl": -0.8}, "mean_basin_volumes_Å3": {"Rb": 31.1, "Li": 3.7, "U": 21.0, "Cl": 34.7}}, "structure": {"cell": {"a": 10.576}, "sites": [["Rb", "8c", 0.25, 0.25, 0.25], ["Li", "4a", 0, 0, 0], ["U", "4b", 0.5, 0.5, 0.5], ["Cl", "24e", 0.241, 0, 0]], "relaxed_in": "r²SCAN+U (U = 1 eV on uranium)", "starting_structure": "a calculated one from the Alexandria database"}, "ground_state": {"method": "r²SCAN+U", "program": "our DFT code", "energy_above_hull_meV_per_atom": 42, "magnetic_order": "ferromagnetic", "kind_of_order_is_decided_in_this_method": false}, "notes_on_the_results": {"notes": ["The remaining notes are on the crystal's structure and ground state.", "The magnetic order is undecided, since the lowest states are too close to rank with confidence. The spins lie 7.5 Å or more apart and hardly couple, so they would be paramagnetic at all but the lowest temperatures."]}, "run_times": {"this_property": ["Our DFT code, r²SCAN+U single point with Bader charges (10 atoms, 128 k-points, spin-polarised): 28 s on 4 vCPUs (Intel Xeon)."]}}